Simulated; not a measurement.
{"material": "Al0.75Sc0.25N with B on 8.33% of the cation sites, as a (0001) film at -1% biaxial strain", "wanted": "its permittivity, stiffness and piezoelectric constants", "series": ["Wurtzites with 4 B on cation sites, in a cell of 48 formula units, as a film at -1% strain: the host changes", "Al0.75Sc0.25N with 4 B on cation sites, in a cell of 48 formula units, as a film: the strain changes", "Al0.75Sc0.25N with 4 X on cation sites, in a cell of 48 formula units, as a film at -1% strain: the element X changes", "Al0.75Sc0.25N with n B on cation sites, in a cell of 48 formula units, as a film at -1% strain: the number n changes"], "method": "Plane-wave PAW DFT in our DFT code, at 0 K, in a neutral periodic cell of 48 formula units, Al32Sc12B4N48, with a smooth cutoff centred at 570 eV (510 in HSE06). Structures were searched with the learned potential PET-MAD, and relaxed on the forces of r²SCAN+rVV10. The cations are in one fixed quasi-random arrangement. The film is a bulk cell with no surfaces, whose plane is held at this strain from the same composition's stress-free wurtzite phase (positive is tensile). Its height is free. Values in r²SCAN, PBEsol and LDA are each relaxed again in that functional, on its own lattice. Gaps are between the last filled and the first empty level on four k-points that include Γ, after a search for lower electronic states, and HSE06's are on the r²SCAN+rVV10 structures. Optical permittivities and Born charges are by perturbation theory, on k-points that our DFT code refines. The ions' harmonic response, the stiffness and the Berry phases are by finite differences on the k-point (¼, ¼, ¼).", "definitions": "Permittivities are relative and at fixed strain, stiffnesses are at fixed field, and piezoelectric constants are the proper ones. All are those of one domain, with no part from moving walls, hopping defects or a change of phase. Axis 3 is c, from a cation to the anion that it bonds along c, and the tensors are averaged about it. d33f = e33/C33 and e31f = e31 − e33·C13/C33 are a clamped film's, kt² = e33²/(e33² + ε₀·ε33·C33), and the sound speed is the longitudinal one at open circuit. Stiffnesses are the slopes of the stress in the strained state, and C13 is that of σ3. The effective polar frequency is that at which one vibration with all the Born charges' strength would give the ions' part of the permittivity. The shifts are means along axis 3, for a field or a strain along it, and linearity is tested only there. Coordinations are Hoppe's effective ones.", "known_errors": ["Mean errors of r²SCAN+rVV10 against measurements at room temperature, with marks that were set beforehand: undoped wurtzites' stiffness, 5% on 15 values (mark 10%); undoped wurtzites' piezoelectric constants, 17% on 6 values (mark 20%); undoped wurtzites' static permittivity, 8% on 5 values (mark 15%); AlScN's stiffness, 5% on 14 values (mark 10%) and 8% on 6 changes with doping (mark 50%); AlScN's piezoelectric constants e, 10% on 11 values (mark 20%) and 22% on 2 changes with doping (mark 50%); AlScN's piezoelectric constants d, 13% on 7 values (mark 30%); d33 in wurtzite alloys other than AlScN, 57% on 4 values (mark 30%), which misses; their gain in d33, 37% on 6 changes with doping (mark 50%); AlN alloys' coupling, 36% on 7 values (mark 30%) and 65% on 2 changes with doping (mark 50%), which misses; AlN alloys' sound speed, 6% on 5 values (mark 7%) and 20% on 3 changes with doping (mark 50%); AlN alloys' static permittivity, 19% on 8 values (mark 20%); wurtzites' optical permittivity, 12% on 11 values (mark 10%) and 37% on 5 changes with doping (mark 50%), which misses.", "For AlN and its alloys alone, the sizes were off by these amounts: static permittivity −35 to +15% (9 values); constants e −13 to +24% (14 values); constants d −22 to +28% (9 values); coupling −4 to +94% (7 values); stiffness −16 to +14% (19 values); optical permittivity −6 to −3% (3 values).", "Most alloys' measured values are films' or resonators', and laboratories differ by up to about half, so that error may not all be the method's. Strained films, GaN's piezoelectric constants and hosts other than AlN, GaN and ZnO weren't checked against measurements.", "Against denser k-meshes, in three alloys, the semilocal permittivities, stiffnesses and e33 moved by 0.2% at most, and the shears' e by under 2%.", "In 8 polar cells VASP, along our DFT code's patterns of shifts, differed on average by 12.6% in the ions' part of ε33, 1.2% in e33 and 0.3% in C33.", "In 12 nitride alloys, the standard deviation between two or three quasi-random arrangements was 0 to 8% in e33, 1 to 12% in d33f and 0 to 5% in ε33."], "phases": {"wurtzite": {"static_permittivity_33": {"r²SCAN+rVV10": 11.69, "r²SCAN": 11.72, "PBEsol": 12.51, "LDA": 12.29}, "static_permittivity_11": {"r²SCAN+rVV10": 9.7, "r²SCAN": 9.69, "PBEsol": 10.43, "LDA": 10.3}, "optical_permittivity_33": {"r²SCAN+rVV10": 5.08, "r²SCAN": 5.06, "PBEsol": 5.57, "LDA": 5.51}, "optical_permittivity_11": {"r²SCAN+rVV10": 4.89, "r²SCAN": 4.86, "PBEsol": 5.34, "LDA": 5.29}, "e33_C_per_m2": {"r²SCAN+rVV10": 1.96, "r²SCAN": 1.88, "PBEsol": 2.08, "LDA": 2.22}, "e31_C_per_m2": {"r²SCAN+rVV10": -0.62, "r²SCAN": -0.61, "PBEsol": -0.61, "LDA": -0.62}, "e15_C_per_m2": {"r²SCAN+rVV10": -0.34, "r²SCAN": -0.33, "PBEsol": -0.34, "LDA": -0.35}, "d33f_pm_per_V": {"r²SCAN+rVV10": 7.3, "r²SCAN": 6.91, "PBEsol": 8.52, "LDA": 8.9}, "e31f_C_per_m2": {"r²SCAN+rVV10": -1.54, "r²SCAN": -1.46, "PBEsol": -1.64, "LDA": -1.76}, "thickness_coupling_kt2_percent": {"r²SCAN+rVV10": 12.2, "r²SCAN": 11.1, "PBEsol": 13.8, "LDA": 15.4}, "C33_GPa": {"r²SCAN+rVV10": 269, "r²SCAN": 272, "PBEsol": 244, "LDA": 250}, "C11_GPa": {"r²SCAN+rVV10": 313, "r²SCAN": 313, "PBEsol": 292, "LDA": 305}, "C12_GPa": {"r²SCAN+rVV10": 148, "r²SCAN": 145, "PBEsol": 142, "LDA": 150}, "C13_GPa": {"r²SCAN+rVV10": 126, "r²SCAN": 123, "PBEsol": 121, "LDA": 128}, "C44_GPa": {"r²SCAN+rVV10": 95, "r²SCAN": 95, "PBEsol": 87, "LDA": 91}, "sound_speed_along_c_km_per_s": {"r²SCAN+rVV10": 9.55, "r²SCAN": 9.56, "PBEsol": 9.2, "LDA": 9.27}, "gap_eV": {"r²SCAN+rVV10": 2.65, "r²SCAN": 2.67, "PBEsol": 2.29, "LDA": 2.26, "HSE06": 3.47}, "lattice_constants_A": {"r²SCAN+rVV10": [3.174, 5.005], "r²SCAN": [3.178, 5.016], "PBEsol": [3.179, 5.002], "LDA": [3.154, 4.955]}, "what_explains_them_in_r²SCAN+rVV10": {"c_over_a": 1.577, "mean_u": 0.3811, "least_and_most_buckling_of_a_column_A": [0.36, 0.91], "volume_per_cation_site_A3": 21.83, "density_g_per_cm3": 3.357, "by_element": {"Al": {"coordination": 4.0, "bond_A": 1.89, "bader_charge_e": 2.5, "born_charge_11_33_e": [2.61, 2.75], "shift_against_N_pm_per_MV_per_cm": 0.24, "shift_against_N_pm_per_percent_of_strain": 0.82}, "B": {"coordination": 2.9, "bond_A": 1.505, "bader_charge_e": 2.25, "born_charge_11_33_e": [2.19, 2.68], "shift_against_N_pm_per_MV_per_cm": 0.13, "shift_against_N_pm_per_percent_of_strain": 0.7}, "Sc": {"coordination": 3.9, "bond_A": 2.063, "bader_charge_e": 1.88, "born_charge_11_33_e": [3.07, 3.22], "shift_against_N_pm_per_MV_per_cm": 0.39, "shift_against_N_pm_per_percent_of_strain": 2.36}, "N": {"coordination": 3.2, "bond_A": 1.828, "bader_charge_e": -2.32, "born_charge_11_33_e": [-2.69, -2.86]}}, "mean_stress_in_the_plane_GPa": -3.3, "effective_polar_frequency_11_33_per_cm": [609, 553], "ions'_part_of_the_permittivity_33": {"linear": 6.61, "between fields of ±1 MV/cm": 6.6}, "with_the_ions_clamped": {"e33_C_per_m2": -0.59, "C33_GPa": 429}, "ions'_part_of_e33_C_per_m2": {"linear": 2.55, "between strains of ±0.5%": 2.56}}}}, "changes": {"from": "Al0.75Sc0.25N with B on 8.33% of the cation sites, as a (0001) film at 0% biaxial strain", "the wurtzite phase's static permittivity along c": {"r²SCAN+rVV10": -0.45, "r²SCAN": -0.44, "PBEsol": -0.51, "LDA": -0.52, "methods_agree_on_the_sign": "yes"}, "the wurtzite phase's e33, in C/m²": {"r²SCAN+rVV10": -0.28, "r²SCAN": -0.27, "PBEsol": -0.3, "LDA": -0.31, "methods_agree_on_the_sign": "yes"}, "the wurtzite phase's d33 with its plane clamped, in pm/V": {"r²SCAN+rVV10": -1.88, "r²SCAN": -1.78, "PBEsol": -2.3, "LDA": -2.4, "methods_agree_on_the_sign": "yes"}, "the wurtzite phase's thickness coupling kt², in %": {"r²SCAN+rVV10": -3.9, "r²SCAN": -3.7, "PBEsol": -4.5, "LDA": -4.7, "methods_agree_on_the_sign": "yes"}, "the wurtzite phase's C33, in GPa": {"r²SCAN+rVV10": 25, "r²SCAN": 24, "PBEsol": 24, "LDA": 26, "methods_agree_on_the_sign": "yes"}}, "r²SCAN+rVV10_structure_of_the_wurtzite_phase": {"cell_A": [[9.522, 0.0, 0.0], [0.0, 10.995, 0.0], [0.0, 0.0, 10.01]], "fractional_positions": {"Al": "0.9997 0.9976 0.0006; 0.1681 0.2473 0.9987; 0.0010 0.1665 0.2479; 0.1587 0.4099 0.2419; 0.9931 0.0053 0.5047; 0.1550 0.2606 0.5032; 0.0027 0.1743 0.7530; 0.0059 0.4866 0.9734; 0.1551 0.9211 0.2618; 0.9837 0.4989 0.4949; 0.1515 0.7520 0.5010; 0.9782 0.6533 0.7427; 0.1562 0.9134 0.7486; 0.3315 0.1718 0.2607; 0.5007 0.4096 0.2486; 0.5129 0.2514 0.4945; 0.3295 0.4975 0.0033; 0.4913 0.7487 0.0003; 0.5045 0.9193 0.2602; 0.5060 0.7499 0.5093; 0.5040 0.9160 0.7479; 0.8468 0.2477 0.9887; 0.6746 0.1612 0.2548; 0.6740 0.0001 0.5055; 0.8364 0.2580 0.4971; 0.6856 0.1717 0.7425; 0.8370 0.7364 0.0031; 0.8392 0.9203 0.2558; 0.6695 0.5033 0.4987; 0.8260 0.7524 0.5002; 0.6660 0.6678 0.7540; 0.8392 0.9138 0.7499", "B": "0.2023 0.3898 0.7672; 0.9953 0.7118 0.2753; 0.8850 0.3949 0.7543; 0.6152 0.5293 0.0199", "Sc": "0.1406 0.7423 0.0066; 0.3310 0.9986 0.0053; 0.5151 0.2607 0.0027; 0.3317 0.9980 0.4881; 0.3376 0.1669 0.7358; 0.5122 0.4183 0.7506; 0.3215 0.6654 0.2528; 0.3259 0.4886 0.4951; 0.3225 0.6617 0.7422; 0.6751 0.9967 0.9922; 0.8364 0.4204 0.2252; 0.6684 0.6731 0.2390", "N": "0.9994 0.0027 0.1917; 0.1684 0.2437 0.1892; 0.9994 0.1684 0.4407; 0.1411 0.4156 0.4292; 0.9984 0.0084 0.6933; 0.1575 0.2731 0.6974; 0.0085 0.1593 0.9409; 0.1819 0.4062 0.9179; 0.0163 0.4862 0.1564; 0.1326 0.7539 0.2203; 0.9892 0.6717 0.4227; 0.1455 0.9144 0.4470; 0.9615 0.4932 0.6812; 0.1374 0.7490 0.6896; 0.9793 0.6485 0.9268; 0.1557 0.9158 0.9375; 0.3301 0.0006 0.2251; 0.5049 0.2412 0.2077; 0.3298 0.1875 0.4540; 0.5153 0.4132 0.4340; 0.3295 0.9837 0.6969; 0.5229 0.2421 0.6814; 0.3359 0.1751 0.9426; 0.5121 0.4489 0.9562; 0.3314 0.4821 0.1949; 0.4895 0.7650 0.1871; 0.3289 0.6768 0.4649; 0.5181 0.9111 0.4470; 0.3028 0.4728 0.7017; 0.5082 0.7553 0.6971; 0.3280 0.6619 0.9574; 0.5007 0.9050 0.9350; 0.6702 0.9958 0.2015; 0.8346 0.2366 0.1797; 0.6764 0.1638 0.4441; 0.8255 0.4182 0.4320; 0.6748 0.0017 0.6979; 0.8474 0.2657 0.6868; 0.6849 0.1728 0.9285; 0.8682 0.3933 0.8991; 0.6465 0.4997 0.1605; 0.8652 0.7523 0.1988; 0.6648 0.6690 0.4407; 0.8348 0.9178 0.4451; 0.6491 0.5225 0.6760; 0.8263 0.7524 0.6895; 0.6592 0.6541 0.9622; 0.8487 0.8989 0.9399"}}, "run_times": ["one phase's search with PET-MAD, and its r²SCAN+rVV10 relaxations in our DFT code, 2 runs (96 atoms): 271 to 345 s each on 8 vCPUs (AMD EPYC).", "one phase's r²SCAN+rVV10 relaxations in our DFT code as a clamped film, with starts and steps from PET-MAD (96 atoms): 163 s on 8 vCPUs (Intel Xeon).", "r²SCAN+rVV10 relaxations and responses to fields and strains, for 1 phase, in our DFT code (96 atoms): 4,280 s on 8 vCPUs (Intel Xeon).", "the phases relaxed again in r²SCAN, in our DFT code, with steps from PET-MAD (96 atoms): 79 s on 8 vCPUs (AMD EPYC).", "r²SCAN relaxations and responses to fields and strains, for 1 phase, in our DFT code (96 atoms): 1,343 s on 16 vCPUs (Intel Xeon).", "the phases relaxed again in PBEsol, in our DFT code, with steps from PET-MAD (96 atoms): 66 s on 8 vCPUs (AMD EPYC).", "PBEsol relaxations and responses to fields and strains, for 1 phase, in our DFT code (96 atoms): 848 s on 16 vCPUs (Intel Xeon).", "the phases relaxed again in LDA, in our DFT code, with steps from PET-MAD (96 atoms): 126 s on 8 vCPUs (Intel Xeon).", "LDA relaxations and responses to fields and strains, for 1 phase, in our DFT code (96 atoms): 615 s on 16 vCPUs (Intel Xeon).", "HSE06 single points in our DFT code, with a search for lower electronic states (96 atoms): 11 s on one H100."]}